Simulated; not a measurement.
{"film": "fluorosilicate glass (SiOF) with 7% F", "guest": "Co", "method": "Plane-wave PAW DFT in our DFT code, at Γ, in fixed periodic cells with one added atom of the guest. Many starts were proposed by a learned potential, and r²SCAN found every structure here, with a cutoff of 330 eV, coarse grids and a held total spin. Energies are single points at those structures, with a free spin and the program's search for lower electronic states, in r²SCAN, r²SCAN+rVV10 and PBEsol at 570 eV, and in HSE06 and DD-PBE0 at 510 eV. (The cutoffs are smooth, and the program's warnings quote their upper ends, 10% higher.) Another method may prefer another site, spin or path than r²SCAN's. DD-PBE0 is PBE0 with 1/ε∞ of exact exchange, here 0.48. A full shell with a wide gap was tested for a magnetic state only in r²SCAN. There is no spin–orbit coupling, and no thermal or zero-point term. A cell's highest filled and lowest empty Kohn–Sham levels are given where they lie at the guest, shifted for its images, which can put them outside the gap.", "cells": "The film is modelled by 5 periodic cells, with no surface, which were chosen from 12 for a low energy and a wide gap. Each was built from chosen groups, with no dangling bond, by Wooten, Winer and Weaire's bond switching on our own rough springs, at a chosen 2.1 g/cm³, so its chemistry is assumed, and a deposited film has more defects. The learned potential PET-MAD-S 1.6 then relaxed each, with or without a brief anneal, and kept whichever of 50 or more local disturbances lowered it, and r²SCAN+rVV10 relaxed it to zero stress. This record uses 3 of them.", "check_against_measurements": "We found no measured energy of solution or charge level to check these against. Ten ions' bonds in silica, two silicate glasses and As₂Se₃ were a mean of 3.7% from those in X-ray absorption, and mostly too long, which missed our mark of 3%. The measured ions have compensating charges nearby, which these lack, and six are in a glass of another composition.", "known_errors": "Cells scatter by a median 0.14 eV, and in 10 trials another seed's first search moved the stablest energy by a mean of 0.15 eV (each about 6% of a typical one), and at worst by 0.65 eV. In cells four times as large, 9 energies at charge +1 moved by a mean of 0.02 eV (about 1%), 16 at +2 by 0.10 eV (2%), and 10 at higher charges by 0.25 eV (5%), and at worst by 0.53 eV. About a tenth of charged sites have a potential that is centred away from the guest, and can be further off. VASP's r²SCAN, at the same structures, differed from 21 energies of solution by a mean of 0.04 eV (1.5%). A search twice as hard found a site over 0.1 eV lower for 16 of 81 charges, and ended that much higher for 3. Real films have rarer and deeper sites, and other defects, than a few small cells do, and their density may differ.", "film_alone": {"atoms_in_a_cell": {"Si": 36, "F": 8, "O": 68}, "density_g_per_cm3": 2.2, "r²SCAN_permittivity_at_Γ_as_a_median_of_three_cells": {"static": 3.58, "optical": 2.07}, "gap_at_Γ_eV": {"r²SCAN": 6.57, "r²SCAN+rVV10": 6.45, "PBEsol": 5.86, "HSE06": 7.68, "DD-PBE0": 10.86}}, "definitions": "An energy of solution is that of moving one atom from its own crystal (ferromagnetic hcp Co, relaxed in each semilocal method on a dense mesh), or from the vacuum, to the lowest site found in a cell. Any electrons go to or from the middle of that method's gap. A real contact sets another Fermi level, and each eV higher adds the charge × 1 eV, so a negative energy needn't mean that the metal dissolves. A charge is the whole cell's, and needn't be the guest's oxidation state. Its images are corrected by Kumagai and Oba's scheme. Charges from −1 to +3 were tried. A learned potential relaxed over 100 starts in a cell, in its voids and its bonds, and at each charge r²SCAN relaxed the lowest few and some others. The guest replaces no atom, so a slow reaction with the film could end lower. A charge has values only if r²SCAN leaves no loose electron, hole or spin in the film in at least half of the cells, though the film's own bonds may take up or give a pair of electrons. A level under 0 or over the gap lies in a band. Two of the film's atoms count as bonded up to 0.33 Å over their covalent radii's sum, unless both are Si, Ge, B or P and they share two or more N, O or C neighbours. A bond is listed as broken or made only if their distance also changes by over 0.5 Å, and a metal's contacts with metals, Si or Ge aren't listed.", "stablest_charge_at_mid-gap": {"r²SCAN": "+1", "r²SCAN+rVV10": "+1", "PBEsol": "+1", "HSE06": "+1", "DD-PBE0": "+1"}, "its_mean_energy_of_solution_eV": {"from_its_crystal": {"r²SCAN": 2.61, "r²SCAN+rVV10": 2.56, "PBEsol": 3.63}, "from_the_free_atom": {"r²SCAN": -2.02, "r²SCAN+rVV10": -2.33, "PBEsol": -2.19, "HSE06": -1.78, "DD-PBE0": -1.82}}, "references'_moments_μB": {"the_free_atom": 3.0, "an_atom_of_its_crystal": {"r²SCAN": 1.8, "r²SCAN+rVV10": 1.7, "PBEsol": 1.6}}, "mean_charge_levels_over_the_valence_edge_eV": {"r²SCAN": {"+2/+1": 1.78, "+1/0": 4.33, "0/−1": 4.68}, "r²SCAN+rVV10": {"+2/+1": 1.8, "+1/0": 4.32, "0/−1": 4.65}, "PBEsol": {"+2/+1": 1.32, "+1/0": 3.79, "0/−1": 4.3}, "HSE06": {"+2/+1": 2.83, "+1/0": 5.35, "0/−1": 5.71}, "DD-PBE0": {"+2/+1": 5.23, "+1/0": 7.33, "0/−1": 8.12}}, "methods_agree_on": {"the_stablest_charge": true, "the_sign_from_its_crystal": true, "the_sign_from_the_free_atom": true}, "by_charge": {"−1": {"mean_from_its_crystal_eV": {"r²SCAN": 5.06, "r²SCAN+rVV10": 5.09, "PBEsol": 5.86}, "mean_from_the_free_atom_eV": {"r²SCAN": 0.43, "r²SCAN+rVV10": 0.2, "PBEsol": 0.04, "HSE06": 1.59, "DD-PBE0": 2.76}, "r²SCAN_lowest_sites": {"cell 1": {"from_its_crystal_eV": 5.02, "charge_correction_in_that_eV": 0.39, "film's_bonds_changed": {"broken": {"Si–F": 1}}, "neighbours_Å": "F 1.87, Si 2.25", "guest's_Bader_charge_e": 0.39, "cell's_moment_μB": 2.0, "guest's_Hirshfeld_moment_μB": 1.97, "highest_filled_level": {"over_the_film's_valence_edge_eV": 5.33, "share_on_the_guest": 0.89}, "lowest_empty_level": {"over_the_film's_valence_edge_eV": 7.29, "share_on_the_guest": 0.49}, "atoms_within_3.6_Å_of_the_guest_xyz": "F -1.68 -0.57 0.58; Si 1.83 0.50 -1.21; F -0.09 -2.35 1.84; O -1.60 2.56 -0.20; O -2.38 0.66 -1.94; O 2.88 -0.79 -1.48; O 1.70 -2.87 -0.26; O 1.59 1.13 -2.74; O 2.86 1.69 -0.60; O -0.59 -3.05 -1.66; O 0.86 3.41 -0.37; Si -2.82 1.90 -1.01; Si -0.51 3.52 0.48"}, "cell 2": {"from_its_crystal_eV": 5.13, "charge_correction_in_that_eV": 0.34, "film's_bonds_changed": {"broken": {"Si–F": 1}, "made": {"Si–F": 1}}, "neighbours_Å": "F 2.10, F 2.21, Si 2.24", "guest's_Bader_charge_e": 0.41, "cell's_moment_μB": 2.0, "guest's_Hirshfeld_moment_μB": 1.95, "highest_filled_level": {"over_the_film's_valence_edge_eV": 5.25, "share_on_the_guest": 0.95}, "atoms_within_3.6_Å_of_the_guest_xyz": "F -1.14 -0.85 1.55; F -0.60 1.33 1.67; Si 2.17 0.26 -0.48; O -0.21 -1.80 -2.17; O -2.42 -0.78 -1.29; Si -0.72 0.23 2.90; O 2.83 1.67 0.15; O 3.22 -0.95 0.12; Si -1.68 -1.32 -2.63; Si 0.28 -3.11 -1.36; O 2.69 0.30 -2.09; O 1.72 -2.95 -0.74; O -0.77 -3.42 -0.17; O 0.28 -0.98 3.43"}, "cell 3": {"from_its_crystal_eV": 5.02, "charge_correction_in_that_eV": 0.4, "film's_bonds_changed": {"broken": {"Si–F": 1}, "made": {"Si–F": 1}}, "neighbours_Å": "F 2.06, Si 2.20, O 2.28, O 2.39", "guest's_Bader_charge_e": 0.42, "cell's_moment_μB": 2.0, "guest's_Hirshfeld_moment_μB": 1.94, "highest_filled_level": {"over_the_film's_valence_edge_eV": 5.25, "share_on_the_guest": 0.94}, "atoms_within_3.6_Å_of_the_guest_xyz": "F -1.20 1.08 1.28; Si -1.28 -1.59 -0.83; O 0.78 0.21 2.13; O 0.64 2.16 -0.80; Si -0.70 0.57 2.89; O 1.39 0.51 -2.71; Si 0.84 1.99 -2.42; O -1.88 -2.64 0.34; O -2.75 -1.07 -1.49; Si 2.33 0.54 2.32; O 2.94 1.32 1.02; O -1.86 -0.60 2.78; O -0.82 -2.72 -1.98; F -3.29 1.32 -0.52"}}}, "0": {"mean_from_its_crystal_eV": {"r²SCAN": 3.66, "r²SCAN+rVV10": 3.66, "PBEsol": 4.49}, "mean_from_the_free_atom_eV": {"r²SCAN": -0.97, "r²SCAN+rVV10": -1.23, "PBEsol": -1.33, "HSE06": -0.27, "DD-PBE0": 0.07}, "r²SCAN_lowest_sites": {"cell 1": {"from_its_crystal_eV": 3.59, "film's_bonds_changed": {"broken": {"Si–F": 1}}, "neighbours_Å": "F 1.78, O 2.14, Si 2.34", "guest's_Bader_charge_e": 0.91, "cell's_moment_μB": 3.0, "guest's_Hirshfeld_moment_μB": 2.66, "highest_filled_level": {"over_the_film's_valence_edge_eV": 2.29, "share_on_the_guest": 0.85}, "lowest_empty_level": {"over_the_film's_valence_edge_eV": 4.63, "share_on_the_guest": 0.75}, "atoms_within_3.6_Å_of_the_guest_xyz": "F -1.39 0.10 1.11; O -1.03 -0.59 -1.78; Si 1.80 1.49 0.20; O -0.57 -2.54 -0.28; O 2.06 -1.36 1.83; Si -1.25 -2.24 -1.71; Si -1.31 0.51 -2.96; O 1.46 2.77 1.17; O 3.15 0.77 0.84; O -0.21 -2.44 2.36; O 2.36 2.19 -1.18; O -1.59 1.96 -2.34; Si -0.97 -3.20 1.17"}, "cell 2": {"from_its_crystal_eV": 3.72, "film's_bonds_changed": {"broken": {"Si–O": 1}}, "neighbours_Å": "O 1.83, O 2.21, Si 2.30, F 2.32", "guest's_Bader_charge_e": 0.9, "cell's_moment_μB": 3.0, "guest's_Hirshfeld_moment_μB": 2.6, "highest_filled_level": {"over_the_film's_valence_edge_eV": 2.66, "share_on_the_guest": 0.4}, "lowest_empty_level": {"over_the_film's_valence_edge_eV": 4.78, "share_on_the_guest": 0.83}, "atoms_within_3.6_Å_of_the_guest_xyz": "O -1.67 -0.61 0.42; O 1.40 -1.67 0.37; Si -0.42 0.86 -2.09; F 0.13 1.88 1.37; O 0.55 -0.85 2.63; Si 1.02 -2.20 1.88; Si -2.74 -0.10 1.47; Si 2.43 -1.75 -0.92; O -1.97 0.39 -2.42; O 3.08 -0.29 -1.08; O -0.46 2.50 -2.18; O -2.25 1.31 2.19; O 1.57 -2.08 -2.23; F 0.45 0.44 -3.38; Si -0.89 2.06 2.60; O 3.27 0.30 1.46"}, "cell 3": {"from_its_crystal_eV": 3.66, "film's_bonds_changed": {"broken": {"Si–O": 1}}, "neighbours_Å": "O 1.83, F 2.10, Si 2.19, O 2.29, O 2.50", "guest's_Bader_charge_e": 0.61, "cell's_moment_μB": 1.0, "guest's_Hirshfeld_moment_μB": 1.14, "highest_filled_level": {"over_the_film's_valence_edge_eV": 3.18, "share_on_the_guest": 0.85}, "lowest_empty_level": {"over_the_film's_valence_edge_eV": 4.97, "share_on_the_guest": 0.54}, "atoms_within_3.6_Å_of_the_guest_xyz": "O 1.71 0.66 0.06; F -1.81 -1.02 -0.29; Si 0.36 0.05 2.16; O -1.01 1.90 -0.77; O -0.30 0.12 -2.48; Si -0.79 1.68 -2.38; Si 2.25 2.13 0.30; F 0.72 1.55 2.63; O 1.63 -0.89 2.54; Si -0.53 3.25 0.06; O -0.76 -0.37 3.28; O 1.05 3.25 0.22"}}}, "+1": {"mean_from_its_crystal_eV": {"r²SCAN": 2.61, "r²SCAN+rVV10": 2.56, "PBEsol": 3.63}, "mean_from_the_free_atom_eV": {"r²SCAN": -2.02, "r²SCAN+rVV10": -2.33, "PBEsol": -2.19, "HSE06": -1.78, "DD-PBE0": -1.82}, "r²SCAN_lowest_sites": {"cell 1": {"from_its_crystal_eV": 2.51, "charge_correction_in_that_eV": 0.43, "film's_bonds_changed": "none", "neighbours_Å": "O 2.04, O 2.14, O 2.16, F 2.41, O 2.45", "guest's_Bader_charge_e": 0.84, "cell's_moment_μB": 2.0, "guest's_Hirshfeld_moment_μB": 1.91, "highest_filled_level": {"over_the_film's_valence_edge_eV": 3.27, "share_on_the_guest": 0.93}, "atoms_within_3.6_Å_of_the_guest_xyz": "O -1.28 1.55 -0.35; O 1.21 -1.76 -0.16; O -0.84 -1.52 1.28; F 1.27 0.47 1.99; O -1.40 -0.43 -1.97; Si 0.09 -2.69 0.62; Si -1.87 1.13 -1.83; Si -1.86 2.66 0.74; Si 2.85 -1.82 -0.38; Si -1.86 -1.40 2.55"}, "cell 2": {"from_its_crystal_eV": 2.67, "charge_correction_in_that_eV": 0.44, "film's_bonds_changed": "none", "neighbours_Å": "O 2.05, O 2.14, O 2.23, O 2.33", "guest's_Bader_charge_e": 0.81, "cell's_moment_μB": 2.0, "guest's_Hirshfeld_moment_μB": 1.93, "highest_filled_level": {"over_the_film's_valence_edge_eV": 2.73, "share_on_the_guest": 0.92}, "atoms_within_3.6_Å_of_the_guest_xyz": "O 0.05 0.62 1.95; O -0.07 0.82 -1.97; O 0.21 -1.64 -1.50; O -2.02 -0.58 1.02; Si -1.61 0.46 2.20; Si 0.06 -0.62 -2.78; Si 1.19 -2.94 -1.24; Si 1.23 0.76 3.13; Si -0.58 2.29 -2.57; O 2.54 -2.30 -0.68; Si -2.62 -2.12 1.11"}, "cell 3": {"from_its_crystal_eV": 2.65, "charge_correction_in_that_eV": 0.45, "film's_bonds_changed": "none", "neighbours_Å": "O 2.10, O 2.13, O 2.26, O 2.30, O 2.39", "guest's_Bader_charge_e": 0.82, "cell's_moment_μB": 2.0, "guest's_Hirshfeld_moment_μB": 1.9, "highest_filled_level": {"over_the_film's_valence_edge_eV": 2.97, "share_on_the_guest": 0.93}, "atoms_within_3.6_Å_of_the_guest_xyz": "O -2.03 0.48 0.23; O 2.13 -0.12 -0.05; O 0.83 2.09 0.24; O -0.74 -0.35 2.15; O 0.35 0.05 -2.36; Si 2.32 1.43 0.42; Si -2.31 -0.26 1.66; Si -2.39 1.63 -0.88; Si 2.57 -1.66 -0.43; Si -1.19 -0.20 -2.86; O -1.58 -1.61 -2.19; O -0.84 -2.94 0.73; O 1.68 -2.69 0.41; O -2.15 0.97 -2.33; O -1.43 2.92 -0.73; Si -0.07 3.45 -0.01; Si 1.73 -0.60 -2.97; O 2.25 -1.78 -2.01"}}}, "+2": {"mean_from_its_crystal_eV": {"r²SCAN": 4.11, "r²SCAN+rVV10": 3.99, "PBEsol": 5.25}, "mean_from_the_free_atom_eV": {"r²SCAN": -0.51, "r²SCAN+rVV10": -0.9, "PBEsol": -0.57, "HSE06": -0.76, "DD-PBE0": -1.62}, "r²SCAN_lowest_sites": {"cell 1": {"from_its_crystal_eV": 4.04, "charge_correction_in_that_eV": 1.72, "film's_bonds_changed": "none", "neighbours_Å": "O 1.97, O 2.02, O 2.04, F 2.07", "guest's_Bader_charge_e": 1.48, "cell's_moment_μB": 3.0, "guest's_Hirshfeld_moment_μB": 2.73, "lowest_empty_level": {"over_the_film's_valence_edge_eV": 0.4, "share_on_the_guest": 0.89}, "atoms_within_3.6_Å_of_the_guest_xyz": "O -1.24 1.38 -0.65; O -0.97 -1.54 0.88; O 1.09 -1.65 -0.47; F 1.18 0.51 1.63; Si 0.00 -2.74 0.24; O -1.42 -0.57 -2.29; Si -1.90 0.98 -2.15; Si -1.91 2.54 0.42; Si -1.97 -1.48 2.21; Si 2.76 -1.87 -0.74; F -1.18 -0.57 3.22; O -0.63 3.29 0.99; O -2.63 1.69 1.56"}, "cell 2": {"from_its_crystal_eV": 4.19, "charge_correction_in_that_eV": 1.77, "film's_bonds_changed": "none", "neighbours_Å": "O 2.03, O 2.08, F 2.09, F 2.12, O 2.27, O 2.39", "guest's_Bader_charge_e": 1.48, "cell's_moment_μB": 3.0, "guest's_Hirshfeld_moment_μB": 2.71, "lowest_empty_level": {"over_the_film's_valence_edge_eV": 0.78, "share_on_the_guest": 0.9}, "atoms_within_3.6_Å_of_the_guest_xyz": "O -0.62 -1.20 1.51; O 2.02 -0.23 0.43; F -1.10 1.69 0.56; F -0.75 -0.24 -1.97; O 0.41 -2.17 -0.52; O 1.41 1.57 -1.12; Si 2.46 0.31 -1.09; Si -0.21 -2.72 0.88; O -2.87 -0.24 -0.77; O 1.98 -0.84 -2.09; Si -2.33 0.06 -2.26; Si 1.33 -2.33 -1.90; Si -1.03 -0.69 3.08; Si -2.15 1.78 1.82; O -1.38 0.88 2.91; Si 2.93 -0.09 1.83"}, "cell 3": {"from_its_crystal_eV": 4.1, "charge_correction_in_that_eV": 1.78, "film's_bonds_changed": "none", "neighbours_Å": "O 2.00, O 2.03, O 2.04, O 2.10, O 2.28", "guest's_Bader_charge_e": 1.4, "cell's_moment_μB": 3.0, "guest's_Hirshfeld_moment_μB": 2.67, "highest_filled_level": {"over_the_film's_valence_edge_eV": -1.49, "share_on_the_guest": 0.84}, "lowest_empty_level": {"over_the_film's_valence_edge_eV": 0.98, "share_on_the_guest": 0.86}, "atoms_within_3.6_Å_of_the_guest_xyz": "O 1.69 0.81 0.70; O -0.90 -1.32 1.25; O -1.24 1.08 -1.20; O 1.61 -1.05 -0.83; O -1.56 1.10 1.25; O -0.05 -0.56 -2.74; Si 2.80 -0.19 -0.05; Si -1.81 -0.24 2.18; Si -2.43 1.51 -0.11; Si -0.99 0.76 -2.84; Si 1.37 -1.28 -2.48; Si 1.78 2.02 1.86; Si -1.09 -2.97 0.97; O -1.53 -3.11 -0.55; O 0.89 1.53 3.12"}}}}, "charges_with_no_value": {"+3": "In r²SCAN a hole lies in the film, or in a new bond between its anions, in most or all of the cells."}, "doubts": ["Some of these results are doubtful; see the notes after them."], "notes_on_the_results": {"doubts": ["At charge 0 in cell 3, the state in DD-PBE0 has a moment of about 3 μB, but the structure was found with 1."]}, "run_times": ["the guest's starting places, by geometry alone, 3 runs: 12 to 13 s each on 4 vCPUs (AMD EPYC).", "relaxations with a learned potential, and not DFT, 30 runs (113 atoms): 5 to 26 s each on one shared H100.", "relaxations at each charge, in r²SCAN at the searches' cutoff, in our DFT code, 3 runs (113 atoms): 295 to 376 s each on one H200.", "single points in r²SCAN, then r²SCAN+rVV10, then PBEsol, with the search for lower states, in our DFT code, 15 runs (112 to 113 atoms): 63 to 1,034 s each on 8 vCPUs (AMD EPYC, Intel Xeon).", "single points in HSE06, then DD-PBE0, with the search for lower states, in our DFT code, 3 runs (112 atoms): 13 to 17 s each on one H200.", "single points in HSE06, then DD-PBE0, with the search for lower states, in our DFT code, 7 runs (113 atoms): 44 to 65 s each on one H100.", "single points in HSE06, then DD-PBE0, with the search for lower states, in our DFT code, 5 runs (113 atoms): 1,317 to 4,892 s each on 16 vCPUs (AMD EPYC, Intel Xeon).", "relaxations of the film with the guest taken out, in r²SCAN at the searches' cutoff, in our DFT code, 3 runs (112 atoms): 371 to 437 s each on 4 vCPUs (AMD EPYC).", "single points in r²SCAN, with the search for lower states, in our DFT code, 2 runs (112 atoms): 43 to 51 s each on 8 vCPUs (AMD EPYC).", "the free atom in r²SCAN, in our DFT code (1 atoms): 367 s on 8 vCPUs (AMD EPYC).", "the free atom in r²SCAN+rVV10, in our DFT code (1 atoms): 169 s on 8 vCPUs (AMD EPYC).", "the free atom in PBEsol, in our DFT code (1 atoms): 37 s on 8 vCPUs (AMD EPYC).", "the free atom in HSE06, in our DFT code (1 atoms): 197 s on 8 vCPUs (AMD EPYC).", "the free atom in DD-PBE0, in our DFT code (1 atoms): 150 s on 8 vCPUs (AMD EPYC).", "the guest's own crystal, relaxed in r²SCAN, in our DFT code (2 atoms): 24 s on 8 vCPUs (AMD EPYC).", "the guest's own crystal, relaxed in r²SCAN+rVV10, in our DFT code (2 atoms): 17 s on 8 vCPUs (AMD EPYC).", "the guest's own crystal, relaxed in PBEsol, in our DFT code (2 atoms): 10 s on 8 vCPUs (AMD EPYC)."]}